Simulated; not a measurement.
{"material": "amorphous SiO₂/largely crystalline HfO₂ with an oxide layer of 75% V and 25% Sr", "family": "dipole layers between amorphous silica and largely crystalline hafnia", "design": {"dopant": "V", "codopant": "Sr", "share": 25}, "added_cations_1e14_per_cm2": {"Sr": 1.81, "V": 5.44}, "method": "Learned potentials made this structure. NEP89 quenched the two films, and PET-MAD relaxed them, and then, with every mass set to 25 u, melted the middle of the stack at 5000 K, held it at 3200 K for 4.5 ps, cooled it to 1400 K in 9 ps and then to 100 K, and relaxed it. r²SCAN at 500 eV (PAW, Γ point, dipole correction) then relaxed it for up to 12 steps, towards 0.12 eV/Å. Atoms tagged 0 stayed where the potentials put them, and those tagged 2 moved as one body. The undoped stacks' and crystalline oxides' values were calculated beforehand in the DFT code, with the same PAW files. A threshold shift is the vacuum step of a blank, which is the same stack with a layer of HfO₂, less this stack's.", "check_against_measurements": "This method missed its check: for six elements, differences between mean shifts were 0.32 V off, where 0.25 was allowed and predicting no change gives 0.44. That supports a large change's direction, and not its size. The other quantities are unchecked. Measured with Sr alone, in other stacks: the most negative of five caps of unknown dose (Kirsch et al., Applied Physics Letters, 2008), whose shifts were 0.25 to 0.6 V in size (Sivasubramani et al., VLSI Symposium 2007). No measured shift was compared for V.", "limits": "There is no silicon channel, gate metal or fixed charge, and the layer was put at the interface by hand. The potentials have no explicit long-range electrostatics. PET-MAD's energies favour large dipoles more than r²SCAN's do, so it probably exaggerates differences between layers. The slab's free faces can set its gap. The melt's height is fixed by an assumed volume for each oxide, which the added thickness mostly repeats.", "note": "This is one small glass. Its step scatters from glass to glass by 0.6 to 1.2 V, depending on the layer, so only the mean of many is a prediction. A state's shares are as the DFT code divides it among the atoms, and another division would give other shares.", "zero_of_the_shifts": "The blank only adds HfO₂ to HfO₂, which should shift nothing, yet its vacuum step lies 0.26 ± 0.05 V from that of the stack with no layer, for an unknown cause. So the zero of these shifts is unsure by about that much, and those from the blank were mostly more negative than the measured ones.", "threshold_shift_of_all_cells_V": {"mean": -0.378, "standard_error": 0.071, "cells": 126, "mean_from_the_stack_with_no_layer": -0.111}, "r2SCAN": {"vacuum_step_hafnia_less_silica_eV": -1.287, "slab_gap_eV": 1.981, "highest_filled_state_shares": {"O": 0.96, "Si": 0.0, "Hf": 0.0, "V": 0.03, "Sr": 0.01}, "lowest_empty_state_shares": {"O": 0.26, "Si": 0.01, "Hf": 0.0, "V": 0.72, "Sr": 0.0}, "threshold_shift_V": -0.052, "largest_force_left_eV_per_angstrom": 0.099, "dopants": {"Sr": {"effective_coordination_number": 5.69, "oxygen_bond_angstrom": 2.553, "share_of_its_oxygens_on_Si": 0.15, "share_of_its_oxygens_on_Hf": 0.62}, "V": {"effective_coordination_number": 3.72, "oxygen_bond_angstrom": 1.703, "share_of_its_oxygens_on_Si": 0.32, "share_of_its_oxygens_on_Hf": 0.32}}, "Si_O_Si_bridges": 44, "oxygens_on_one_Si": 8, "O_O_bonds": 0}, "structure_from_the_learned_potentials": {"cell_angstrom": [10.5, 10.5, 30.0], "elements": "O Si O O O O Si O O O Si O O O Si O O Si O Si O Si O O O Si O Si Si O Si Si O O O O Si O O O O O Si O O O O O Si Si Si Si O O O O O O O O Si O O Si Si Si O O Si O Si O Hf O O O Hf Hf Hf O O O Hf Hf O O O Hf Hf O O Hf O O O O Hf O O Hf Hf Hf O O O O O O Hf O Hf O O O O O Hf O Hf Hf O Hf O Hf O O O O O O Hf O Hf O O O O O Hf Hf O O O O O O O O O V V V O O O O Sr O O O V O O O Sr V V O O", "tags": "1010111101100101101110101000101111011100001000010010101001000001011011002222222111221221121211111221122211222111212121212121212122112212121112111111111111111111111111111", "positions_angstrom": [[5.381, 9.174, 17.082], [9.276, 6.598, 8.897], [1.39, 10.147, 10.254], [2.996, 5.014, 5.18], [8.933, 2.87, 10.241], [9.296, 7.295, 12.886], [1.094, 5.117, 12.53], [0.192, 9.492, 12.319], [1.563, 6.036, 6.911], [8.809, 6.481, 10.419], [0.14, 0.176, 11.153], [9.256, 2.443, 7.464], [2.486, 1.594, 8.904], [9.002, 7.198, 16.403], [8.118, 1.306, 7.353], [9.074, 0.301, 10.641], [4.794, 4.98, 12.61], [5.619, 5.34, 8.451], [3.835, 0.91, 10.938], [2.798, 0.351, 9.863], [7.078, 5.95, 12.139], [3.418, 9.474, 7.434], [6.409, 3.108, 15.894], [8.483, 7.932, 8.378], [7.284, 3.242, 18.384], [4.455, 5.193, 5.882], [5.246, 6.572, 5.52], [1.819, 4.564, 6.247], [1.196, 2.309, 16.025], [4.248, 5.209, 7.54], [5.179, 1.154, 11.784], [0.069, 3.148, 10.319], [2.422, 4.204, 12.832], [0.46, 4.475, 11.175], [0.328, 7.123, 8.843], [5.41, 10.203, 12.468], [0.251, 7.996, 13.068], [4.648, 2.378, 12.708], [0.644, 3.569, 8.751], [4.739, 2.2, 7.597], [10.146, 8.079, 6.469], [4.772, 8.794, 6.858], [8.17, 7.087, 11.775], [6.522, 4.073, 7.931], [7.016, 1.912, 6.319], [3.622, 9.763, 9.036], [6.17, 6.789, 7.978], [6.638, 1.573, 11.168], [5.922, 2.996, 6.84], [5.887, 7.631, 6.605], [7.993, 1.508, 10.251], [8.675, 8.676, 6.953], [2.58, 1.462, 15.773], [8.685, 10.321, 7.001], [0.578, 1.81, 11.17], [0.257, 4.085, 6.144], [2.465, 3.141, 6.768], [1.253, 6.763, 12.499], [2.119, 8.528, 7.287], [7.323, 1.287, 8.768], [10.026, 3.853, 7.597], [3.101, 0.407, 6.701], [5.366, 3.873, 5.58], [5.945, 8.684, 12.575], [0.922, 7.451, 7.35], [5.541, 5.977, 11.62], [4.236, 0.572, 19.241], [9.201, 5.213, 7.998], [3.95, 3.764, 13.197], [5.407, 5.447, 10.066], [3.167, 1.871, 7.449], [7.318, 8.254, 6.115], [9.774, 2.373, 23.291], [8.42, 9.377, 24.751], [3.169, 5.873, 24.761], [8.419, 5.872, 24.753], [9.787, 5.872, 23.284], [7.118, 4.12, 24.39], [9.787, 9.374, 23.282], [6.995, 5.617, 20.376], [5.229, 0.766, 15.279], [1.992, 3.86, 18.823], [1.872, 7.622, 24.391], [7.124, 7.623, 24.382], [1.752, 3.858, 15.968], [8.361, 0.637, 22.801], [5.97, 2.375, 24.819], [0.362, 2.288, 19.428], [5.515, 9.39, 19.374], [3.111, 4.115, 22.81], [1.794, 2.455, 20.873], [1.865, 0.625, 24.398], [6.943, 9.396, 20.9], [4.272, 9.33, 21.122], [9.79, 4.16, 19.282], [6.642, 7.698, 19.12], [0.25, 9.413, 19.485], [0.717, 2.373, 24.82], [5.64, 4.121, 23.006], [5.49, 2.222, 19.372], [3.093, 4.122, 20.698], [4.535, 5.873, 23.288], [0.391, 4.12, 23.008], [5.979, 5.878, 24.811], [4.485, 2.427, 17.39], [1.719, 9.378, 21.037], [3.124, 7.625, 22.807], [5.639, 0.627, 23.006], [4.523, 2.374, 23.298], [4.298, 2.326, 21.135], [2.854, 0.596, 20.723], [4.105, 7.737, 19.074], [5.98, 9.372, 24.812], [6.317, 5.508, 17.313], [5.65, 7.625, 22.994], [9.539, 2.329, 21.128], [7.118, 0.626, 24.39], [6.984, 2.411, 20.8], [4.534, 9.375, 23.29], [7.993, 7.574, 20.664], [3.161, 2.376, 24.779], [2.864, 7.652, 20.717], [8.362, 4.114, 22.802], [8.258, 4.048, 20.658], [0.728, 5.877, 24.815], [1.486, 0.554, 19.211], [3.168, 9.376, 24.762], [3.519, 5.717, 17.346], [0.391, 0.627, 23.007], [3.11, 0.637, 22.812], [5.386, 6.067, 19.084], [1.455, 7.735, 19.219], [1.866, 4.12, 24.397], [8.411, 2.375, 24.77], [1.745, 5.753, 20.742], [0.402, 7.624, 22.998], [8.434, 3.071, 13.511], [8.374, 7.625, 22.797], [8.088, 0.605, 20.68], [0.176, 6.048, 19.492], [9.469, 9.428, 21.137], [0.727, 9.37, 24.814], [4.265, 5.972, 21.086], [9.429, 7.635, 19.304], [6.765, 0.554, 18.962], [6.095, 8.514, 14.207], [5.0, 7.508, 11.898], [0.327, 2.096, 17.349], [4.061, 3.57, 14.818], [9.548, 3.595, 14.493], [2.127, 4.81, 17.378], [7.208, 4.123, 16.882], [0.869, 5.924, 17.477], [8.557, 9.706, 15.603], [3.63, 9.071, 15.118], [4.687, 4.128, 19.378], [8.448, 1.088, 16.967], [9.426, 5.873, 21.183], [0.177, 9.226, 17.355], [8.825, 4.112, 16.033], [5.172, 9.449, 15.436], [0.093, 2.162, 14.821], [9.448, 0.672, 19.181], [7.349, 8.504, 11.752], [2.424, 8.08, 16.965], [4.266, 2.119, 15.799], [9.72, 8.56, 15.987], [0.507, 8.237, 14.65], [0.048, 4.819, 13.751]]}, "structure_after_r2SCAN": {"cell_angstrom": [10.5, 10.5, 30.0], "elements": "O Si O O O O Si O O O Si O O O Si O O Si O Si O Si O O O Si O Si Si O Si Si O O O O Si O O O O O Si O O O O O Si Si Si Si O O O O O O O O Si O O Si Si Si O O Si O Si O Hf O O O Hf Hf Hf O O O Hf Hf O O O Hf Hf O O Hf O O O O Hf O O Hf Hf Hf O O O O O O Hf O Hf O O O O O Hf O Hf Hf O Hf O Hf O O O O O O Hf O Hf O O O O O Hf Hf O O O O O O O O O V V V O O O O Sr O O O V O O O Sr V V O O", "tags": "1010111101100101101110101000101111011100001000010010101001000001011011002222222111221221121211111221122211222111212121212121212122112212121112111111111111111111111111111", "positions_angstrom": [[5.484, 9.137, 16.941], [9.276, 6.598, 8.897], [1.352, 10.157, 10.198], [2.996, 5.014, 5.18], [8.921, 2.875, 10.23], [9.31, 7.32, 12.831], [1.092, 5.132, 12.474], [0.211, 9.506, 12.284], [1.563, 6.036, 6.911], [8.801, 6.453, 10.405], [0.127, 0.191, 11.127], [9.256, 2.443, 7.464], [2.486, 1.594, 8.904], [8.873, 7.178, 16.161], [8.118, 1.306, 7.353], [9.059, 0.314, 10.635], [4.791, 5.019, 12.614], [5.619, 5.34, 8.451], [3.779, 0.9, 10.963], [2.779, 0.343, 9.854], [7.069, 5.976, 12.138], [3.418, 9.474, 7.434], [6.348, 2.982, 15.749], [8.483, 7.932, 8.378], [7.225, 3.168, 18.224], [4.455, 5.193, 5.882], [5.246, 6.572, 5.52], [1.819, 4.564, 6.247], [1.128, 2.209, 15.799], [4.248, 5.209, 7.54], [5.157, 1.164, 11.753], [0.054, 3.15, 10.306], [2.422, 4.217, 12.741], [0.424, 4.485, 11.145], [0.328, 7.123, 8.843], [5.418, 10.202, 12.401], [0.276, 7.997, 12.988], [4.641, 2.402, 12.669], [0.644, 3.569, 8.751], [4.739, 2.2, 7.597], [10.146, 8.079, 6.469], [4.772, 8.794, 6.858], [8.168, 7.091, 11.742], [6.522, 4.073, 7.931], [7.016, 1.912, 6.319], [3.622, 9.763, 9.036], [6.17, 6.789, 7.978], [6.614, 1.594, 11.142], [5.922, 2.996, 6.84], [5.887, 7.631, 6.605], [7.981, 1.519, 10.248], [8.675, 8.676, 6.953], [2.532, 1.405, 15.512], [8.685, 10.321, 7.001], [0.568, 1.817, 11.158], [0.257, 4.085, 6.144], [2.465, 3.141, 6.768], [1.27, 6.774, 12.408], [2.119, 8.528, 7.287], [7.323, 1.287, 8.768], [10.026, 3.853, 7.597], [3.101, 0.407, 6.701], [5.366, 3.873, 5.58], [5.957, 8.687, 12.476], [0.922, 7.451, 7.35], [5.54, 5.986, 11.598], [4.203, 0.467, 19.071], [9.201, 5.213, 7.998], [3.94, 3.788, 13.15], [5.408, 5.421, 10.061], [3.167, 1.871, 7.449], [7.318, 8.254, 6.115], [9.728, 2.26, 23.1], [8.373, 9.264, 24.56], [3.122, 5.76, 24.57], [8.372, 5.759, 24.562], [9.741, 5.758, 23.093], [7.071, 4.007, 24.199], [9.74, 9.261, 23.092], [6.953, 5.502, 20.2], [5.198, 0.697, 15.128], [1.928, 3.771, 18.619], [1.826, 7.509, 24.2], [7.078, 7.51, 24.192], [1.638, 3.77, 15.761], [8.314, 0.524, 22.61], [5.923, 2.262, 24.628], [0.32, 2.174, 19.225], [5.489, 9.287, 19.2], [3.064, 4.002, 22.619], [1.75, 2.352, 20.667], [1.818, 0.512, 24.207], [6.908, 9.294, 20.715], [4.229, 9.212, 20.934], [9.746, 4.045, 19.086], [6.6, 7.581, 18.96], [0.2, 9.304, 19.312], [0.67, 2.26, 24.63], [5.593, 4.007, 22.815], [5.443, 2.124, 19.216], [3.034, 4.014, 20.505], [4.488, 5.76, 23.098], [0.345, 4.007, 22.817], [5.933, 5.765, 24.62], [4.389, 2.306, 17.238], [1.674, 9.266, 20.846], [3.077, 7.512, 22.616], [5.592, 0.514, 22.816], [4.476, 2.261, 23.107], [4.249, 2.222, 20.951], [2.809, 0.486, 20.534], [4.064, 7.639, 18.864], [5.934, 9.258, 24.622], [6.227, 5.417, 17.126], [5.603, 7.511, 22.804], [9.5, 2.218, 20.932], [7.071, 0.513, 24.199], [6.939, 2.311, 20.633], [4.488, 9.262, 23.1], [7.959, 7.462, 20.481], [3.114, 2.263, 24.588], [2.828, 7.549, 20.518], [8.315, 4.001, 22.611], [8.221, 3.938, 20.47], [0.681, 5.763, 24.624], [1.444, 0.44, 19.025], [3.122, 9.263, 24.572], [3.412, 5.627, 17.121], [0.344, 0.514, 22.816], [3.063, 0.524, 22.621], [5.339, 5.967, 18.928], [1.409, 7.623, 19.03], [1.82, 4.007, 24.206], [8.365, 2.262, 24.579], [1.707, 5.644, 20.554], [0.355, 7.51, 22.807], [8.416, 3.198, 13.326], [8.328, 7.512, 22.606], [8.047, 0.506, 20.498], [0.138, 5.936, 19.303], [9.423, 9.315, 20.95], [0.68, 9.257, 24.623], [4.227, 5.873, 20.885], [9.382, 7.516, 19.117], [6.727, 0.471, 18.792], [6.127, 8.472, 14.092], [5.003, 7.526, 11.8], [0.29, 1.956, 17.136], [4.021, 3.588, 14.768], [9.517, 3.622, 14.366], [2.035, 4.71, 17.169], [7.133, 4.04, 16.718], [0.767, 5.819, 17.28], [8.554, 9.71, 15.364], [3.648, 8.973, 15.034], [4.62, 4.024, 19.184], [8.35, 1.016, 16.812], [9.386, 5.759, 20.99], [0.082, 9.128, 17.199], [8.762, 4.058, 15.916], [5.19, 9.389, 15.313], [-0.002, 2.127, 14.605], [9.404, 0.566, 18.994], [7.361, 8.51, 11.66], [2.307, 7.935, 16.742], [4.228, 2.054, 15.638], [9.654, 8.524, 15.807], [0.542, 8.198, 14.572], [0.066, 4.865, 13.714]]}, "run_times": ["melt and quench of 2 cells with the learned potential PET-MAD, 64 runs (169 atoms): 2,301 to 7,429 s each on 4 vCPUs (AMD EPYC, Intel Xeon).", "r²SCAN relaxation, 128 runs (169 atoms): 111 to 795 s each on 16 vCPUs (AMD EPYC, Intel Xeon).", "HSE06 single point, 4 runs (169 atoms): 723 to 1,147 s each on 16 vCPUs (AMD EPYC, Intel Xeon)."]}